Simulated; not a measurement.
{"formula": "PbAcO", "space_group": "P4/nmm", "property": "band gap", "method": {"name": "HSE06, without phonons or spin–orbit coupling, but for the values that name the coupling", "program": "dft", "known_error": "In our tests HSE06 closed several narrow gaps, of up to 0.3 eV, and an optical one of 0.75 eV. A zero can also be false where the real crystal has a lower symmetry."}, "notes": ["The calculation keeps the crystal's symmetry, so it could miss a gap that needs orbitals or charges to order, or atoms to pair."], "values": {"band_gap_eV": 0.0, "band_gap_with_spin_orbit_eV": 0.0}, "structure": {"origin_choice": 2, "cell": {"a": 4.225, "c": 8.714}, "sites": [["Pb", "2c", 0.25, 0.25, 0.4248], ["Ac", "2c", 0.25, 0.25, 0.8552], ["O", "2a", 0.75, 0.25, 0]], "relaxed_in": "r²SCAN+rVV10", "starting_structure": "a calculated one from the Alexandria database"}, "ground_state": {"method": "r²SCAN+rVV10", "program": "dft", "energy_above_hull_meV_per_atom": 0, "band_gap_eV": 0.0, "band_gap_with_spin_orbit_eV": 0.0, "magnetic_order": "none"}, "notes_on_the_results": {"notes": ["When HSE06 is made self-consistent with spin–orbit coupling, there is still no gap.", "The remaining notes are on the crystal's structure and ground state.", "Spin–orbit coupling takes the ground state's density of states at the Fermi level from 0.20 to 0.26 per eV per atom."]}, "run_times": {"this_property": ["HSE06 single point with band energies (6 atoms, 147 k-points, bands at 7 k-points): 22 s on 16 vCPUs (Intel Xeon).", "r²SCAN+SOC single point with band energies (6 atoms, 192 k-points, with a search for the band edges over many further k-points): 1.7 min on 16 vCPUs (Intel Xeon).", "HSE06+SOC single point with band energies (6 atoms, 147 k-points, bands at 4 k-points): 2.8 h on 32 vCPUs (Intel Xeon).", "r²SCAN single point, 2 runs (6 atoms): 14 s (64 k-points) and 18 s (576 k-points) on 4 vCPUs (Intel Xeon).", "r²SCAN single point with band energies (6 atoms, 294 k-points, bands at 148 k-points): 30 s on 4 vCPUs (Intel Xeon).", "Together these used 91 vCPU-hours."]}}